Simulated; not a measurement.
{"formula": "HgZn3S4", "space_group": "Pmn2_1", "property": "spin–orbit splittings at the band edges", "method": {"name": "r²SCAN with spin–orbit coupling", "program": "dft", "known_error": "In our tests on 11 semiconductors with no atom heavier than tellurium, r²SCAN's split-off energies were typically 5% under the measured ones (in Carrier and Wei, arXiv:cond-mat/0403409), while its gaps are usually too narrow, and its spin splittings have had only one test against measurement (Sakano et al., arXiv:1205.3005)."}, "notes": ["The bands, and so the gap, were made self-consistent with spin–orbit coupling, with no atom moved.", "The remaining notes are on the crystal's structure and ground state.", "The gap in r²SCAN is typically 20 to 30% too narrow, by our tests."], "structure": {"cell": {"a": 7.788, "b": 6.739, "c": 6.4}, "sites": [["Hg", "2a", 0, 0.1646, 0], ["Zn", "2a", 0, 0.8254, 0.495], ["Zn", "4b", 0.2494, 0.3358, 0.4933], ["S", "2a", 0, 0.1605, 0.3981], ["S", "2a", 0, 0.8086, 0.86], ["S", "4b", 0.2352, 0.657, 0.3584]], "relaxed_in": "r²SCAN", "starting_structure": "a calculated one from the Alexandria database"}, "values": {"r²SCAN_gap_without_the_coupling_eV": 1.75, "r²SCAN_gap_with_the_coupling_eV": 1.75, "valence_top_at": "Γ", "conduction_bottom_at": "Γ", "valence_spin_splitting_meV": 0, "valence_spin_splitting_coefficient_α_eV_Å": 0.05, "conduction_spin_splitting_meV": 0, "conduction_spin_splitting_coefficient_α_eV_Å": "under 0.05"}, "ground_state": {"method": "r²SCAN", "program": "dft", "energy_above_hull_meV_per_atom": 16, "magnetic_order": "none"}, "notes_on_the_results": {"notes": ["Without the coupling, the valence edge at Γ has three levels within 131 meV. With it, the second pair of levels there lies 45 meV lower than the first, and the third 136 meV lower. The closest fit to one threefold level has a split-off energy of 29 meV. That doesn't count as a value, since unrelated levels can fit so small an energy by chance.", "Without the coupling, the conduction edge isn't a threefold level that lies clear of the other bands, so it gets no split-off energy.", "Spins at the valence edge: the band's two branches lie within 1 meV of each other. Near Γ they part by 2αk, with a linear coefficient α of 0.05 eV Å across [0 0 1] and next to nothing along it. The spins circle round the point at right angles to k, in Rashba's pattern. Their component along any one axis makes up at most 57% of their squared length, with each direction of k weighted by its splitting squared. By the same measure, Rashba's pattern makes up 100%.", "Spins at the conduction edge: the band's two branches lie within 1 meV of each other. Near Γ they have no splitting that is linear in k, or one with a coefficient under 0.05 eV Å."]}, "run_times": {"this_property": ["r²SCAN+SOC single point with band energies (16 atoms, 36 k-points, with a search for the band edges over many further k-points): 61 s on 16 vCPUs (AMD EPYC)."]}}